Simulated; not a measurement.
{"formula": "Cr5Al8", "space_group": "R3m", "property": "electric field gradients and quadrupole couplings", "method": {"name": "r²SCAN", "program": "dft", "known_error": "In our tests on 74 crystals, none a known magnet or with a U, 83 quadrupole couplings lay typically 10% from the measured ones, but small ones can be far off, and in four salts with nearly degenerate d orbitals Fe's Mössbauer splittings were mostly 1.6 to 3 times too large."}, "notes": ["The gradients are for atoms at rest. Vzz is the tensor's principal value of largest size. A coupling is the size of eQVzz/h, for the isotope's tabulated quadrupole moment Q (Stone, IAEA, INDC(NDS)-0833, 2021). A site's number counts its element's sites in the structure's order.", "The gradients are those of the magnetic state, whose order, uneven filling of the orbitals or slight distortion can give a site a gradient or an asymmetry that the structure's symmetry forbids. Where it makes a site's atoms differ, the largest is given. An NQR line leaves out the hyperfine field of that order, which would split it.", "The remaining notes are on the crystal's structure and ground state.", "r²SCAN puts the magnetic metals Cr, Fe and Co too low in energy beside many of their compounds, so one that has been made can seem unstable, most of all where that element is among its competing phases.", "r²SCAN can give a metal moments that are too large, or that the real one lacks, and can choose the wrong order.", "r²SCAN's large moments on Cr made several metals' volumes over 5% too large in our tests."], "values": {"sites": {"Cr1": {"Vzz_1e21_V_per_m2": 3.58, "asymmetry": 0.0, "isotope": "53Cr", "quadrupole_coupling_size_MHz": 13.0, "highest_NQR_line_MHz": 6.5}, "Cr2": {"Vzz_1e21_V_per_m2": 1.53, "asymmetry": 0.17, "isotope": "53Cr", "quadrupole_coupling_size_MHz": 5.55, "highest_NQR_line_MHz": 2.79}, "Cr3": {"Vzz_1e21_V_per_m2": 3.33, "asymmetry": 0.48, "isotope": "53Cr", "quadrupole_coupling_size_MHz": 12.1, "highest_NQR_line_MHz": 6.27}, "Cr4": {"Vzz_1e21_V_per_m2": 0.55, "asymmetry": 0.67, "isotope": "53Cr", "quadrupole_coupling_size_MHz": 1.98, "highest_NQR_line_MHz": 1.06}, "Al1": {"Vzz_1e21_V_per_m2": -1.51, "asymmetry": 0.0, "Vzz_axis": "along c", "isotope": "27Al", "quadrupole_coupling_size_MHz": 5.35, "highest_NQR_line_MHz": 1.6}, "Al2": {"Vzz_1e21_V_per_m2": 2.47, "asymmetry": 0.21, "Vzz_axis": "at right angles to c", "isotope": "27Al", "quadrupole_coupling_size_MHz": 8.77, "highest_NQR_line_MHz": 2.61}, "Al3": {"Vzz_1e21_V_per_m2": -3.08, "asymmetry": 0.47, "Vzz_axis": "towards a neighbouring Cr", "isotope": "27Al", "quadrupole_coupling_size_MHz": 10.9, "highest_NQR_line_MHz": 3.15}, "Al4": {"Vzz_1e21_V_per_m2": 1.56, "asymmetry": 0.67, "Vzz_axis": "at right angles to c", "isotope": "27Al", "quadrupole_coupling_size_MHz": 5.54, "highest_NQR_line_MHz": 1.55}, "Al5": {"Vzz_1e21_V_per_m2": -3.42, "asymmetry": 0.45, "Vzz_axis": "towards a neighbouring Cr", "isotope": "27Al", "quadrupole_coupling_size_MHz": 12.1, "highest_NQR_line_MHz": 3.51}}}, "structure": {"cell": {"a": 13, "c": 7.945}, "sites": [["Cr", "3a", 0, 0, 0], ["Cr", "9b", 0.074, 0.926, 0.7441], ["Cr", "9b", 0.1172, 0.8828, 0.0646], ["Cr", "9b", 0.2186, 0.7814, 0.5845], ["Al", "3a", 0, 0, 0.4977], ["Al", "9b", 0.1169, 0.8831, 0.4292], ["Al", "9b", 0.2157, 0.7843, 0.244], ["Al", "9b", 0.2527, 0.7473, 0.9033], ["Al", "18c", 0.0074, 0.3786, 0.4702]], "relaxed_in": "r²SCAN", "starting_structure": "a measured one from the Crystallography Open Database"}, "ground_state": {"method": "r²SCAN", "program": "dft", "energy_above_hull_meV_per_atom": 165, "magnetic_order": "ferrimagnetic"}, "notes_on_the_results": {"notes": ["By Löwdin's projections, Al2's p orbital along the axis of Vzz holds 0.62 electrons, and the two across it 0.78 each on average; Al3's p orbital along the axis of Vzz holds 0.92 electrons, and the two across it 0.67 each on average; Al5's p orbital along the axis of Vzz holds 0.88 electrons, and the two across it 0.68 each on average. These counts move charge from anions to cations, so they compare only between sites with like neighbours, and to about 0.03 electron. They can explain a change of tens of percent in a gradient, but no smaller one.", "At Cr1, Cr2, Cr3 and Cr4, a coarser mesh of k-points may change the gradient by up to a quarter, or by 0.04 × 10²¹ V/m² where it is small."]}, "run_times": {"this_property": ["r²SCAN single point with electric field gradients, 2 runs (26 atoms, spin-polarised): 30 s (175 k-points) and 61 s (256 k-points) on 16 vCPUs (AMD EPYC).", "r²SCAN single point (26 atoms, 256 k-points, spin-polarised): 2.0 min on 16 vCPUs (Intel Xeon).", "Together these used 57 vCPU-minutes."]}}